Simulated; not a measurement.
{"material": "amorphous SiO₂/largely crystalline HfO₂ with an oxide layer of 50% La and 50% Pr", "family": "dipole layers between amorphous silica and largely crystalline hafnia", "design": {"dopant": "Pr", "codopant": "La", "share": 50}, "added_cations_1e14_per_cm2": {"La": 3.63, "Pr": 3.63}, "method": "Learned potentials made this structure. NEP89 quenched the two films, and PET-MAD relaxed them, and then, with every mass set to 25 u, melted the middle of the stack at 5000 K, held it at 3200 K for 4.5 ps, cooled it to 1400 K in 9 ps and then to 100 K, and relaxed it. r²SCAN in our DFT code at 500 eV (PAW, Γ point, dipole correction) then relaxed it for up to 12 steps, towards 0.12 eV/Å. Atoms tagged 0 stayed where the potentials put them, and those tagged 2 moved as one body. The undoped stacks' and crystalline oxides' values were calculated beforehand in our DFT code, with the same PAW files. A threshold shift is the vacuum step of a blank, which is the same stack with a layer of HfO₂, less this stack's. The learned potential is poor for open 4f shells, so it melted La in place of Pr, and only the DFT relaxation tells the two apart. There Pr is trivalent, with its 4f electrons held in the core, so their levels are left out of the gap.", "check_against_measurements": "This method missed its check: for six elements, differences between mean shifts were 0.32 V off, where 0.25 was allowed and predicting no change gives 0.44. That supports a large change's direction, and not its size. The other quantities are unchecked. No measured shift was compared for Pr.", "limits": "There is no silicon channel, gate metal or fixed charge, and the layer was put at the interface by hand. The potentials have no explicit long-range electrostatics. PET-MAD's energies favour large dipoles more than r²SCAN's do, so it probably exaggerates differences between layers. The slab's free faces can set its gap. The melt's height is fixed by an assumed volume for each oxide, which the added thickness mostly repeats.", "note": "This is one small glass. Its step scatters from glass to glass by 0.6 to 1.2 V, depending on the layer, so only the mean of many is a prediction. A state's shares are as our DFT code divides it among the atoms, and another division would give other shares.", "caution": "Some of these results are doubtful; see the notes after them.", "zero_of_the_shifts": "The blank only adds HfO₂ to HfO₂, which should shift nothing, yet its vacuum step lies 0.26 ± 0.05 V from that of the stack with no layer, for an unknown cause. So the zero of these shifts is unsure by about that much, and those from the blank were mostly more negative than the measured ones.", "threshold_shift_of_all_cells_V": {"mean": -0.665, "standard_error": 0.074, "cells": 126, "mean_from_the_stack_with_no_layer": -0.4}, "r2SCAN": {"vacuum_step_hafnia_less_silica_eV": 0.265, "slab_gap_eV": 3.933, "highest_filled_state_shares": {"O": 0.94, "Si": 0.0, "Hf": 0.05, "Pr": 0.0, "La": 0.0}, "lowest_empty_state_shares": {"O": 0.46, "Si": 0.01, "Hf": 0.36, "Pr": 0.04, "La": 0.13}, "threshold_shift_V": -0.719, "largest_force_left_eV_per_angstrom": 1.233, "dopants": {"La": {"effective_coordination_number": 6.14, "oxygen_bond_angstrom": 2.449, "share_of_its_oxygens_on_Si": 0.3, "share_of_its_oxygens_on_Hf": 0.7}, "Pr": {"effective_coordination_number": 5.27, "oxygen_bond_angstrom": 2.384, "share_of_its_oxygens_on_Si": 0.47, "share_of_its_oxygens_on_Hf": 0.53}}, "Si_O_Si_bridges": 43, "oxygens_on_one_Si": 10, "O_O_bonds": 0}, "structure_from_the_learned_potentials": {"cell_angstrom": [10.5, 10.5, 30.0], "elements": "O O Si Si Si O O O Si O O Si O O Si O Si O Si Si O O O O O Si O Si O O O O Si O Si Si O O Si O O O O Si O O O O O O Si O O Si O O O O O O Si O Si O Si Si O O O Si Si O O O O O O O Hf O O Hf O Hf O Hf Hf O Hf O Hf Hf O O Hf O O O Hf O O O O O O Hf O O Hf O O Hf O O Hf O Hf O Hf O Hf Hf Hf O Hf O Hf O O O Hf O O O O O O O O O Hf O O Hf O Pr Pr La La O Pr O O O O O O O La O Pr La O O", "tags": "11100011100110011011101000011110000000100010011110101111001111101011100022111121112122111221121122212221122111211111211112212211121212112211111211111111111111111111", "positions_angstrom": [[6.885, 9.669, 13.353], [9.899, 0.788, 10.73], [0.802, 5.975, 11.377], [5.177, 0.056, 7.114], [10.236, 8.836, 7.5], [8.065, 0.122, 8.813], [2.668, 2.925, 13.535], [3.777, 0.431, 10.579], [6.667, 3.133, 11.138], [1.141, 4.42, 7.894], [4.697, 5.555, 5.934], [1.654, 3.04, 12.297], [7.876, 4.12, 10.658], [2.021, 5.082, 5.529], [1.091, 3.98, 6.327], [1.398, 7.183, 12.203], [8.393, 9.389, 12.778], [6.965, 6.523, 7.077], [9.133, 10.096, 9.934], [4.788, 4.938, 9.713], [1.073, 6.168, 9.777], [5.476, 10.496, 8.677], [8.139, 6.618, 9.543], [4.266, 1.364, 6.715], [8.49, 2.088, 7.084], [3.159, 6.142, 6.059], [2.283, 10.496, 5.744], [5.109, 1.07, 9.795], [1.456, 4.624, 11.992], [1.948, 2.332, 10.814], [5.079, 6.404, 10.416], [9.384, 10.019, 6.704], [2.674, 8.983, 6.257], [4.204, 9.258, 6.835], [2.622, 1.268, 6.727], [8.585, 3.684, 6.741], [8.774, 4.814, 7.921], [2.877, 6.382, 7.646], [2.816, 1.537, 9.728], [6.706, 0.15, 6.508], [2.934, 7.616, 5.375], [1.292, 8.655, 7.089], [1.147, 10.461, 12.636], [8.154, 0.487, 7.235], [1.854, 2.555, 6.149], [8.432, 9.23, 11.15], [3.204, 4.744, 9.585], [9.006, 8.243, 13.71], [5.317, 3.944, 10.863], [9.471, 7.399, 7.307], [6.627, 2.812, 14.251], [7.084, 4.106, 6.15], [7.185, 6.332, 12.002], [10.386, 0.874, 12.304], [6.462, 1.67, 10.446], [6.242, 7.963, 15.21], [10.009, 3.853, 5.894], [5.543, 4.683, 8.297], [5.1, 8.01, 12.599], [9.667, 5.826, 11.617], [8.228, 5.71, 10.878], [6.824, 2.778, 12.674], [5.624, 8.823, 13.937], [2.164, 1.002, 8.287], [5.524, 6.534, 11.986], [2.068, 5.464, 8.71], [0.173, 2.428, 12.684], [4.185, 2.301, 9.209], [4.398, 2.606, 17.548], [8.352, 6.4, 7.94], [6.032, 5.204, 6.824], [10.206, 9.215, 9.081], [9.365, 3.323, 22.98], [1.859, 10.184, 22.361], [7.668, 8.865, 20.875], [5.592, 3.537, 19.566], [2.417, 7.227, 15.22], [1.748, 1.338, 16.281], [3.302, 8.584, 22.81], [4.307, 10.38, 17.802], [4.646, 1.506, 20.943], [0.595, 0.088, 20.672], [9.944, 8.667, 24.625], [5.903, 3.666, 21.597], [1.89, 1.589, 24.286], [3.071, 1.547, 22.623], [1.195, 6.902, 16.707], [5.046, 5.746, 21.566], [8.834, 8.413, 19.312], [4.119, 3.366, 22.776], [8.676, 1.404, 22.775], [3.566, 8.885, 19.014], [0.149, 8.529, 20.574], [6.8, 4.74, 23.52], [5.952, 0.074, 21.739], [9.639, 10.254, 19.046], [9.756, 7.017, 22.739], [7.202, 7.73, 24.551], [5.927, 6.604, 23.6], [5.174, 9.476, 20.12], [9.87, 10.158, 22.485], [1.494, 3.539, 22.486], [1.971, 8.635, 24.44], [6.791, 2.083, 22.448], [2.231, 4.88, 16.752], [0.616, 6.91, 24.2], [1.713, 6.799, 22.501], [0.455, 1.93, 18.829], [8.913, 5.159, 19.424], [0.5, 4.488, 18.833], [1.882, 5.014, 24.509], [5.282, 1.362, 18.963], [7.769, 4.426, 20.967], [4.39, 9.73, 14.409], [0.736, 0.178, 17.489], [4.966, 7.29, 18.777], [8.71, 5.227, 22.741], [7.73, 5.895, 16.706], [0.839, 3.347, 20.486], [7.66, 8.768, 17.632], [1.165, 6.806, 20.373], [3.013, 5.16, 22.801], [0.502, 3.372, 24.18], [2.969, 8.094, 20.848], [8.372, 8.527, 23.146], [9.886, 1.407, 24.468], [6.359, 7.171, 17.172], [10.184, 5.164, 21.051], [6.952, 1.394, 17.697], [7.369, 10.32, 23.144], [6.018, 7.469, 20.625], [9.906, 5.198, 24.521], [0.503, 8.85, 16.683], [5.386, 8.375, 22.363], [7.398, 6.836, 22.149], [7.447, 6.672, 19.283], [3.932, 6.75, 23.861], [4.298, 0.008, 23.048], [6.581, 1.358, 14.953], [7.092, 0.958, 20.119], [8.628, 1.549, 18.929], [10.032, 6.825, 18.852], [2.4, 4.974, 20.662], [0.678, 10.257, 24.074], [2.238, 7.148, 18.547], [0.349, 3.428, 16.783], [2.324, 8.76, 13.406], [3.956, 1.31, 15.633], [3.7, 4.938, 18.598], [5.054, 5.612, 16.746], [3.479, 5.022, 14.657], [8.611, 3.522, 18.303], [1.966, 1.682, 20.9], [9.488, 1.14, 16.865], [9.686, 1.767, 20.932], [10.365, 5.721, 15.79], [1.871, 10.05, 19.092], [9.108, 0.323, 13.194], [6.554, 3.753, 16.99], [7.8, 3.759, 14.872], [8.557, 6.077, 14.506], [7.966, 10.327, 15.849], [4.906, 5.549, 13.046], [5.207, 3.37, 14.852]]}, "structure_after_r2SCAN": {"cell_angstrom": [10.5, 10.5, 30.0], "elements": "O O Si Si Si O O O Si O O Si O O Si O Si O Si Si O O O O O Si O Si O O O O Si O Si Si O O Si O O O O Si O O O O O O Si O O Si O O O O O O Si O Si O Si Si O O O Si Si O O O O O O O Hf O O Hf O Hf O Hf Hf O Hf O Hf Hf O O Hf O O O Hf O O O O O O Hf O O Hf O O Hf O O Hf O Hf O Hf O Hf Hf Hf O Hf O Hf O O O Hf O O O O O O O O O Hf O O Hf O Pr Pr La La O Pr O O O O O O O La O Pr La O O", "tags": "11100011100110011011101000011110000000100010011110101111001111101011100022111121112122111221121122212221122111211111211112212211121212112211111211111111111111111111", "positions_angstrom": [[7.014, 10.063, 13.278], [9.998, 0.85, 10.645], [0.656, 6.115, 11.295], [5.177, 0.056, 7.114], [10.236, 8.836, 7.5], [8.065, 0.122, 8.813], [2.844, 3.164, 13.293], [3.773, 0.534, 10.565], [6.685, 3.233, 11.023], [1.141, 4.42, 7.894], [4.697, 5.555, 5.934], [1.692, 3.22, 12.17], [7.815, 4.228, 10.413], [2.021, 5.082, 5.529], [1.091, 3.98, 6.327], [1.142, 7.398, 12.013], [8.486, 9.551, 12.723], [6.965, 6.523, 7.077], [9.177, 10.154, 9.914], [4.789, 5.008, 9.69], [1.007, 6.196, 9.693], [5.476, 10.496, 8.677], [8.094, 6.72, 9.507], [4.266, 1.364, 6.715], [8.49, 2.088, 7.084], [3.159, 6.142, 6.059], [2.283, 10.496, 5.744], [5.105, 1.128, 9.743], [1.324, 4.784, 11.925], [1.952, 2.515, 10.676], [5.122, 6.553, 10.137], [9.384, 10.019, 6.704], [2.674, 8.983, 6.257], [4.204, 9.258, 6.835], [2.622, 1.268, 6.727], [8.585, 3.684, 6.741], [8.774, 4.814, 7.921], [2.877, 6.382, 7.646], [2.823, 1.623, 9.686], [6.706, 0.15, 6.508], [2.934, 7.616, 5.375], [1.292, 8.655, 7.089], [1.42, 10.548, 12.394], [8.154, 0.487, 7.235], [1.854, 2.555, 6.149], [8.454, 9.333, 11.118], [3.203, 4.8, 9.62], [8.916, 8.338, 13.633], [5.308, 4.077, 10.918], [9.471, 7.399, 7.307], [6.809, 3.09, 14.04], [7.084, 4.106, 6.15], [6.985, 6.295, 11.923], [10.596, 0.912, 12.198], [6.441, 1.772, 10.356], [6.244, 8.072, 14.839], [10.009, 3.853, 5.894], [5.543, 4.683, 8.297], [5.439, 8.46, 12.148], [9.528, 5.902, 11.574], [8.115, 5.776, 10.813], [7.148, 2.888, 12.496], [5.749, 9.101, 13.649], [2.164, 1.002, 8.287], [5.415, 6.88, 11.71], [2.068, 5.464, 8.71], [0.314, 2.461, 12.646], [4.193, 2.358, 9.134], [4.338, 2.843, 17.101], [8.352, 6.4, 7.94], [6.032, 5.204, 6.824], [10.206, 9.215, 9.081], [9.234, 3.719, 22.59], [1.728, 10.579, 21.971], [7.499, 9.272, 20.489], [5.47, 3.93, 19.12], [2.414, 7.526, 14.838], [1.655, 1.791, 15.936], [3.171, 8.98, 22.42], [4.172, 10.661, 17.331], [4.565, 1.985, 20.571], [0.497, 0.469, 20.286], [9.813, 9.063, 24.235], [5.764, 4.008, 21.188], [1.759, 1.984, 23.896], [2.94, 1.943, 22.233], [1.131, 7.257, 16.291], [4.933, 6.129, 21.171], [8.724, 8.783, 18.985], [3.988, 3.761, 22.386], [8.545, 1.8, 22.386], [3.423, 9.235, 18.606], [0.036, 8.906, 20.205], [6.669, 5.135, 23.131], [5.825, 0.488, 21.384], [9.526, 10.608, 18.654], [9.625, 7.413, 22.349], [7.071, 8.126, 24.161], [5.796, 6.999, 23.21], [4.99, 10.012, 19.689], [9.739, 10.554, 22.095], [1.364, 3.935, 22.097], [1.84, 9.031, 24.05], [6.654, 2.487, 22.13], [2.126, 5.208, 16.379], [0.485, 7.306, 23.81], [1.582, 7.195, 22.111], [0.339, 2.276, 18.484], [8.768, 5.533, 19.008], [0.392, 4.862, 18.463], [1.751, 5.41, 24.119], [5.165, 1.591, 18.588], [7.639, 4.797, 20.564], [4.456, 9.927, 14.082], [0.674, 0.566, 17.1], [4.858, 7.674, 18.409], [8.578, 5.623, 22.351], [7.662, 6.108, 16.549], [0.685, 3.722, 20.117], [7.553, 9.061, 17.275], [1.024, 7.162, 19.979], [2.882, 5.556, 22.411], [0.371, 3.768, 23.791], [2.886, 8.473, 20.456], [8.241, 8.922, 22.756], [9.755, 1.802, 24.078], [6.29, 7.441, 16.891], [10.042, 5.565, 20.652], [6.877, 1.633, 17.418], [7.238, 10.716, 22.754], [5.87, 7.837, 20.268], [9.775, 5.593, 24.131], [0.49, 9.218, 16.343], [5.255, 8.771, 21.973], [7.268, 7.233, 21.758], [7.312, 7.062, 18.951], [3.801, 7.146, 23.471], [4.166, 0.403, 22.658], [6.385, 1.714, 14.787], [7.006, 1.379, 19.835], [8.551, 1.909, 18.632], [9.902, 7.2, 18.486], [2.272, 5.378, 20.289], [0.547, 10.652, 23.684], [2.123, 7.501, 18.148], [0.144, 3.768, 16.416], [2.65, 8.751, 12.865], [3.85, 1.561, 15.212], [3.542, 5.269, 18.26], [4.961, 5.91, 16.426], [3.527, 5.292, 14.484], [8.521, 3.836, 17.96], [1.854, 2.077, 20.514], [9.438, 1.529, 16.499], [9.585, 2.161, 20.565], [10.282, 6.044, 15.464], [1.771, 10.433, 18.728], [9.362, 0.376, 13.14], [6.433, 3.984, 16.726], [8.098, 3.809, 14.76], [8.392, 6.234, 14.307], [7.894, 10.678, 15.638], [4.271, 6.374, 12.627], [5.49, 4.001, 14.342]]}, "notes_on_the_results": {"known_limit": "Where our DFT code holds a lanthanide's 4f shell in the core, it uses pslibrary's PAW files with an added f projector. That projector was set by agreement with VASP, so a repeat in VASP isn't wholly independent. "}, "run_times": ["melt and quench of 2 cells with the learned potential PET-MAD, 64 runs (164 atoms): 2,612 to 6,873 s each on 4 vCPUs (AMD EPYC, Intel Xeon).", "r²SCAN relaxation in our DFT code, 126 runs (164 atoms): 172 to 1,145 s each on 16 vCPUs (AMD EPYC, Intel Xeon).", "HSE06 single point in our DFT code, 4 runs (164 atoms): 485 to 807 s each on 16 vCPUs (AMD EPYC, Intel Xeon)."]}